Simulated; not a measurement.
{"formula": "Y5In3Al", "space_group": "P6_3/mcm", "property": "relaxed structure and formation energy", "method": {"name": "r²SCAN", "program": "dft", "known_error": "On alloys and other crystals with few anions or none in our tests, it missed measured formation enthalpies by 0.05 eV per atom and volumes by 1.5% on average. Its competing phases and elements may have used any of our builds. Put on one zero, their energies agreed within 0.13 meV per atom in nine of ten, but about one magnetic run in fifty ended in another state."}, "notes": ["A learned potential took the relaxation's first steps, and DFT finished it. No distortion of lower symmetry was looked for, except any that an order of spins or orbitals brings, so the crystal may be unstable against one.", "The hull is built from a list of measured and predicted phases of these elements, in the same method. Most of those were relaxed by a learned potential and then loosely by DFT, which in a few left the potential's cell as it was.", "In our tests the cohesive energies of 22 transition metals missed by 0.4 eV per atom on average, and a compound carries its elements' errors in proportion.", "The states at the Fermi level are averaged over about 0.1 eV.", "A label such as Y1 counts that element's sites, in the structure's order.", "The formation energy is relative to hcp Y (ferromagnetic in r²SCAN, unlike the real metal; the moments lower that metal by about 40 meV per Y atom), tetragonal In and fcc Al.", "Our list of phases has no other structure of this formula, so none was compared."], "caution": "Some of these results are doubtful; see the notes after them.", "values": {"formation_energy_eV_per_atom": -0.544, "energy_above_hull_meV_per_atom": 46, "cohesive_energy_eV_per_atom": 4.03, "band_gap_eV": 0.0, "states_at_fermi_level_per_eV_per_atom": 0.6, "unenhanced_sommerfeld_coefficient_mJ_per_K2_per_mol_of_atoms": 1.41, "density_g_per_cm3": 5.54, "volume_Å3_per_atom": 27.18, "magnetic_order": "ferromagnetic", "kind_of_order_is_decided_in_this_method": true, "net_moment_μB_per_formula_unit": 0.81, "dimensions_of_bonding": 3, "is_polar": false, "nearest_neighbours_Å": {"Y–Al": 3.03, "Y–In": 3.12, "Y–Y": 3.32}, "neighbours": {"Y1": "8 Y (2 at 3.32 and 6 at 3.76 Å) and 6 In at 3.33 Å", "Y2": "2 Al at 3.03 Å, 5 In (2 at 3.12, 1 at 3.20 and 2 at 3.45 Å) and 4 Y at 3.76 Å", "In": "9 Y at 3.12 to 3.45 Å", "Al": "6 Y at 3.03 Å and 2 Al at 3.32 Å"}, "shortest_distances_of_other_pairs_Å": {"In–Al": 3.86}, "lowest_mixture_of_other_formulas": [{"formula": "Y3In2", "space_group": "I4/mcm", "share_of_atoms": 0.833, "formation_energy_eV_per_atom": -0.592, "structure_is_by_analogy": true}, {"formula": "YAl2", "space_group": "Fd-3m", "share_of_atoms": 0.167, "formation_energy_eV_per_atom": -0.581, "structure_is_from": "the Materials Project"}], "energy_above_that_mixture_meV_per_atom": 46}, "structure": {"cell": {"a": 9.225, "c": 6.638}, "sites": [["Y", "4d", "1/3", "2/3", 0], ["Y", "6g", 0.2753, 0, 0.25], ["In", "6g", 0.6219, 0, 0.25], ["Al", "2b", 0, 0, 0]], "relaxed_in": "r²SCAN", "before_relaxation": {"source": "a calculated one from the Alexandria database", "space_group": "P6_3/mcm", "cell": {"a": 9.25, "c": 6.614}, "sites": [["Y", "4d", "1/3", "2/3", 0], ["Y", "6g", 0.2769, 0, 0.25], ["In", "6g", 0.6231, 0, 0.25], ["Al", "2b", 0, 0, 0]]}}, "notes_on_the_results": {"notes": ["The relaxed crystal is itself among the listed phases, one from Alexandria.", "DFT often gives a metal weak moments that the real one lacks, so this one's may not be real."]}, "run_times": {"relaxation_and_ground_state": ["The learned potential PET-MAD, first guess at the structure, which DFT may not use (18 atoms): 11 s on 4 vCPUs (AMD EPYC).", "r²SCAN single point, 2 runs (18 atoms): 12 s (96 k-points, light settings) and 30 s (36 k-points, spin-polarised) on 4 vCPUs (AMD EPYC).", "r²SCAN single point, 9 runs: from 11 s (18 atoms, 96 k-points, spin-polarised, light settings) to 89 s (36 atoms, 48 k-points, spin-polarised, light settings) on 16 vCPUs (AMD EPYC), summing to 4.5 min.", "r²SCAN relaxation (18 atoms, 96 k-points, spin-polarised, 5 steps): 27 s on 16 vCPUs (AMD EPYC).", "r²SCAN single point with band energies (18 atoms, 288 k-points, bands at 68 k-points, spin-polarised): 46 s on 16 vCPUs (AMD EPYC).", "Together these used 95 vCPU-minutes."]}}